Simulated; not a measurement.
{"formula": "CuMnBr6", "space_group": "C2/m", "property": "Bader charges", "method": {"name": "r²SCAN+U+rVV10 (U = 3 eV on Cu and 1.7 eV on Mn), with Bader's analysis of the density", "program": "our DFT code", "known_error": "In our tests on over 100 crystals, our DFT code's and VASP's mean charges of an element differed by 0.01 e in the median, and by about 0.3 e at most, in perchlorates, where our DFT code's match a calculation with all the electrons."}, "notes": ["Sites are numbered by element in the order of the structure's list, and are given only where an element's atoms differ by 0.05 e or more.", "A Bader charge is not an oxidation state: in a salt it's usually smaller, and in an alloy it also counts how the atoms share the space.", "Our own script averages the atoms' charges, and gives any maximum of the density on a bond between two like atoms of a non-metal or metalloid to those atoms.", "The remaining notes are on the crystal's structure and ground state.", "In our tests on five chlorides and bromides, the gap in r²SCAN with a U was up to 1.5 eV too narrow.", "r²SCAN+U+rVV10 can choose the wrong magnetic order, or give one to a crystal that really has none.", "Where Cu is beyond divalent, the gap and the moments can be false: r²SCAN with a U gave both to LaCuO₃, whose films are paramagnetic metals (Wang et al., arXiv:2504.07369, 2025)."], "caution": "The crystal's structure or ground state is in some doubt; see the notes after the results.", "structure": {"cell": {"a": 6.522, "b": 10.861, "c": 6.232, "beta": 98.6}, "sites": [["Cu", "2a", 0, 0, 0], ["Mn", "2c", 0, 0, 0.5], ["Br", "4i", 0.3312, 0, 0.75], ["Br", "8j", 0.1349, 0.1569, 0.2667]], "relaxed_in": "r²SCAN+U+rVV10 (U = 3 eV on Cu and 1.7 eV on Mn)", "starting_structure": "a calculated one from the Alexandria database"}, "values": {"mean_charges_e": {"Cu": 0.82, "Mn": 1.43, "Br": -0.37}, "charges_of_unlike_sites_e": {"Br1": -0.42, "Br2": -0.35}, "mean_basin_volumes_Å3": {"Cu": 11.6, "Mn": 9.7, "Br": 32.8}}, "ground_state": {"method": "r²SCAN+U+rVV10", "program": "our DFT code", "energy_above_hull_meV_per_atom": 133, "magnetic_order": "ferrimagnetic", "kind_of_order_is_decided_in_this_method": false}, "notes_on_the_results": {"notes": ["The remaining notes are on the crystal's structure and ground state.", "The magnetic order is undecided, since the lowest states are too close to rank with confidence.", "The gap depends on the order: in r²SCAN+U+rVV10 and on the same k-points, another state, with opposed spins and no net moment, has a gap that is 0.08 eV wider."]}, "run_times": {"this_property": ["Our DFT code, r²SCAN+U+rVV10 single point with Bader charges (8 atoms, 432 k-points, spin-polarised): 79 s on 16 vCPUs (Intel Xeon)."]}}